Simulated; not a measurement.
{"formula": "Np2VCl8", "space_group": "C2/m", "property": "orbital make-up of the electronic states", "method": {"name": "r²SCAN+U+rVV10 (U = 1 eV on V), with Löwdin's projections of the states", "program": "our DFT code", "known_error": "In our tests on eleven compounds of Cr to Ni, VASP's U, which acts on other orbitals than our DFT code's, gave the d states 1 to 9 points more of the valence edge, in one made the lowest empty state another band's, and moved the d states' centre up by up to 0.4 eV and the anion's p down by up to 0.6 in the five where those were compared, while another choice of orbitals often changes a share by 10 to 60% of itself."}, "notes": ["Our DFT code projects the states on free atoms' orbitals, made orthogonal by Löwdin's method, and our own script averages over energy, so counts and shares are approximate.", "A shell's centre is the mean energy of the middle 80% of its filled states, over all its element's atoms, and its marks are the means around their 10% and 90% points. Its count includes its share of the bonds, so a formally empty shell has one too.", "The U lowers the filled states of the shell that it acts on and raises the empty ones, so these figures depend on its size.", "In reality the 5f states of Np are much changed by spin–orbit coupling and by correlation, which are left out, so their figures are only a rough guide.", "The shares of the highest filled and the lowest empty state are means over any states that are degenerate with them. Those within 0.3 eV can differ, since a flatter band nearby can outweigh that state.", "The rest of the states lies in shells that aren't named, such as most elements' outer s, or in no orbital, as between the atoms. Most metals' empty p shells aren't projected on, so their neighbours' counts and shares take in part of that weight.", "The d shell of Np is wide enough to take in part of the neighbours' states, so its weight in the filled states can be too high.", "The remaining notes are on the crystal's structure and ground state.", "A partly filled 5f shell has several states in r²SCAN, and a calculation can end in one that is up to 0.1 eV per atom above the lowest, with another gap and another ranking of the magnetic orders.", "The ground state's moments on neptunium are the spins alone, without the orbital moments that spin–orbit coupling brings. The real moments on neptunium, and their order, may be quite different, or they may vanish.", "r²SCAN puts the filled 5f levels of neptunium too high and the empty ones too low, so the real gap may be much wider than r²SCAN's, as it was by 1.5 to 2 eV in our tests of three dioxides.", "With spin–orbit coupling a gap in r²SCAN+U+rVV10 is usually too narrow, so it needn't be nearer the real one than the gap without.", "r²SCAN+U+rVV10 can choose the wrong magnetic order, or give one to a crystal that really has none."], "caution": "The crystal's structure or ground state is in some doubt; see the notes after the results.", "values": {"filled_shells": {"Np 6d": {"electrons_per_atom": 1.7, "centre_eV": null, "lower_mark_eV": null, "upper_mark_eV": -3.2}, "Np 5f": {"electrons_per_atom": 4.2, "centre_eV": -0.33, "lower_mark_eV": -2.0, "upper_mark_eV": -0.1}, "V 3d": {"electrons_per_atom": 3.6, "centre_eV": -1.07, "lower_mark_eV": -4.5, "upper_mark_eV": -0.3}, "Cl 3p": {"electrons_per_atom": 5.4, "centre_eV": -3.92, "lower_mark_eV": -5.2, "upper_mark_eV": -2.8}}, "shares_within_0.3_eV_of_the_valence_band_top_percent": {"Np 5f": 77, "V 3d": 14, "Cl 3p": 7, "Np 6d": 1, "the rest": 1}, "shares_within_0.3_eV_of_the_conduction_band_bottom_percent": {"Np 5f": 93, "Np 6d": 3, "Cl 3p": 3, "the rest": 1}, "shares_of_the_highest_filled_state_percent": {"Np 5f": 89, "Cl 3p": 10, "Np 6d": 1}, "shares_of_the_lowest_empty_state_percent": {"Np 5f": 85, "Np 6d": 10, "Cl 3p": 3, "the rest": 2}, "other_spins_edge_below_the_valence_band_top_eV": 0.16, "other_spins_edge_above_the_conduction_band_bottom_eV": 0.77, "top_and_bottom_have_opposite_spins": false}, "structure": {"cell": {"a": 19.683, "b": 3.904, "c": 7.252, "beta": 94.84}, "sites": [["Np", "4i", 0.3453, 0, 0.6777], ["V", "2a", 0, 0, 0], ["Cl", "4i", 0.1027, 0, 0.5297], ["Cl", "4i", 0.1267, 0, 0.0274], ["Cl", "4i", 0.2608, 0, 0.3111], ["Cl", "4i", 0.4916, 0, 0.777]], "relaxed_in": "r²SCAN+U+rVV10 (U = 1 eV on V)", "starting_structure": "a calculated one from the Alexandria database"}, "ground_state": {"method": "r²SCAN+U+rVV10", "program": "our DFT code", "energy_above_hull_meV_per_atom": 51, "magnetic_order": "ferrimagnetic", "kind_of_order_is_decided_in_this_method": false}, "notes_on_the_results": {"notes": ["Part of Np 6d lies far down, among the s bands, which pull its lower mark down to −16.0 eV, and can pull its centre too, which comes out at −6.33 eV, so neither is given as a value.", "Energies are from the valence-band top, and states are counted down to −12 eV, or −17 for Np 6d, V 3d and Cl 3p. A shell may have gaps between its marks, so its centre is a mean and needn't be a level. Weight in a distant band can pull a mark far out, and the centre too.", "The remaining notes are on the crystal's structure and ground state.", "The magnetic order is undecided, since the lowest states are too close to rank with confidence."]}, "run_times": {"this_property": ["Our DFT code, r²SCAN+U+rVV10 single point with density of states (11 atoms, 196 k-points, 1,800-point k-mesh for the density of states, spin-polarised): 4.4 min on 16 vCPUs (Intel Xeon)."]}}